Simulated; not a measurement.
{"series": "Ions by the loss of OMe from M(OMe)4(AsH3), in the gas", "what_changes": "the central atom, M", "about": "These values are gathered from the members' own records, and the series may have further members that aren't given here. A pair of members is compared in the methods that have both. The methods disagree on it if two put it in opposite orders, each by more than any stated margin, and it's otherwise too close to tell if one is within that margin. Signs are counted likewise. A percentage is null where the mean size is within the margin. Agreement between methods doesn't show that they're right.", "quantities": [{"quantity": "the threshold at 0 K of dissociative attachment, with the electron on what is lost, in eV"}, {"quantity": "the threshold at 0 K of dissociative ionisation, in eV", "methods_and_checks": ["A threshold is the least energy that an electron has to bring for the parts at rest, with no barrier or resonance calculated, and a negative one means that the step gives out energy. Single points in PySCF, in a triple-zeta basis with diffuse functions (quadruple zeta for CCSD(T)), on ωB97X-D3(BJ) structures, with a shared spin–orbit shift and, unless the value is vertical, zero-point energy. A member may never have been made. Each ion has the lowest form that any start reached. Other isomers weren't searched for, and may lie lower. The check that follows covers only the members that are marked as within it. On 16 measured thresholds of dissociative ionisation (of halomethanes, three hydrides and three carbonyls), ωB97M-V is off by a mean of 0.25 eV (2.1%), which passes the limit of 3% that was set beforehand, as do its trends."], "members": [{"member": "e⁻ + Ti(OMe)4(AsH3) → Ti(OMe)3(AsH3)⁺ + OCH3 + 2 e⁻", "ωB97M-V": 9.31, "PBE0-D3(BJ)": 9.1, "r²SCAN-D4": 9.16, "B2GP-PLYP-D3(BJ)": 9.14}, {"member": "e⁻ + Hf(OMe)4(AsH3) → Hf(OMe)3(AsH3)⁺ + OCH3 + 2 e⁻", "ωB97M-V": 9.58, "PBE0-D3(BJ)": 9.38, "r²SCAN-D4": 9.41, "B2GP-PLYP-D3(BJ)": 9.56}], "agreement": {"margin": 0.05, "all methods": {"on_each_member's_sign": {"agree": 2, "disagree": 0}, "on_each_pair's_order": {"agree": 1, "disagree": 0}}, "PBE0-D3(BJ) against ωB97M-V": {"on_each_member's_sign": {"agree": 2, "disagree": 0}, "on_each_pair's_order": {"agree": 1, "disagree": 0}, "mean_difference": -0.205, "mean_absolute_difference_as_percent_of_the_mean_size": 2.2, "mean_absolute_difference_in_changes_between_members_as_percent_of_their_mean_size": 3.7}, "r²SCAN-D4 against ωB97M-V": {"on_each_member's_sign": {"agree": 2, "disagree": 0}, "on_each_pair's_order": {"agree": 1, "disagree": 0}, "mean_difference": -0.16, "mean_absolute_difference_as_percent_of_the_mean_size": 1.7, "mean_absolute_difference_in_changes_between_members_as_percent_of_their_mean_size": 7.4}, "B2GP-PLYP-D3(BJ) against ωB97M-V": {"on_each_member's_sign": {"agree": 2, "disagree": 0}, "on_each_pair's_order": {"agree": 1, "disagree": 0}, "mean_difference": -0.095, "mean_absolute_difference_as_percent_of_the_mean_size": 1.0, "mean_absolute_difference_in_changes_between_members_as_percent_of_their_mean_size": 55.6}}}, {"quantity": "the threshold at 0 K of dissociative attachment, with the electron on what remains, in eV"}]}